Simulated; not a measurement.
{"series": "Knocking Cl, kicked with any ligands of its own, off β-Si₃N₄(0001) with 6.0 NH₂ and 6.0 NH per nm², along the normal, after a modification (1 in the cell, or 0.7 per nm²)", "what_changes": "the modifier, and with it the site", "about": "These values are gathered from the members' own records, and the series may have further members that aren't given here. A pair of members is compared in the methods that have both. The methods disagree on it if two put it in opposite orders, each by more than any stated margin, and it's otherwise too close to tell if one is within that margin. Signs are counted likewise. A percentage is null where the mean size is within the margin. Agreement between methods doesn't show that they're right.", "quantities": [{"quantity": "the least kick that takes it off, in eV", "methods_and_checks": ["Molecular dynamics in r²SCAN in VASP, on few k-points, with each threshold found to within 3%. Where surfaces are compared, each has one site, chosen for its few bonds to the host, and beside a foreign atom if any is. It needn't be the easiest site. A group's atoms all get the same velocity, and the threshold for a recoil of just one of them could be quite different. A sample was searched again in other functionals. Three thresholds in r²SCAN were checked against electron-beam damage. A threshold's largest part is the energy to free an atom, which was checked by 24 elements' cohesive energies, without zero-point or spin–orbit terms. In r²SCAN those are a mean of 0.36 eV (6%) off, and the differences between elements 0.51 eV (25%), of which 94% have the right sign. The three thresholds meet the marks that were set beforehand, and those differences miss theirs, of 20%. Neither check has a surface of this sort, so it's unchecked."], "members": [{"member": "NH₂ replaced by Cl: Cl from atom 153, with 1 bond to Si", "note": "Its own record lists doubts.", "r²SCAN": 6.26}, {"member": "added HCl: Cl from atom 152, with 0 bonds to the rest", "note": "Its own record lists doubts.", "r²SCAN": 5.67}]}, {"quantity": "the frozen removal energy, in eV", "methods_and_checks": ["In VASP, on few k-points. The energy to take the kicked atoms far away with every atom frozen, theirs and the slab's, as single points on the r²SCAN structure. The slab and the free atoms are each neutral, and each the lowest that a few starting spins led to. The other methods start from r²SCAN's electronic states, and only rVV10 has long-range dispersion. Nothing relaxes, so it's more than a desorption energy. It can't be measured."], "members": [{"member": "NH₂ replaced by Cl: Cl from atom 153, with 1 bond to Si", "note": "Its own record lists doubts.", "r²SCAN": 4.93, "r²SCAN+rVV10": 5.07, "PBEsol": 5.19, "RPBE": 4.55, "HSE06": 4.89}, {"member": "added HCl: Cl from atom 152, with 0 bonds to the rest", "note": "Its own record lists doubts.", "r²SCAN": 5.46, "r²SCAN+rVV10": 5.53, "PBEsol": 5.58, "RPBE": 5.05, "HSE06": 5.41}], "agreement": {"margin": 0.1, "all methods": {"on_each_member's_sign": {"agree": 2, "disagree": 0}, "on_each_pair's_order": {"agree": 1, "disagree": 0}}, "r²SCAN+rVV10 against r²SCAN": {"on_each_member's_sign": {"agree": 2, "disagree": 0}, "on_each_pair's_order": {"agree": 1, "disagree": 0}, "mean_difference": 0.105, "mean_absolute_difference_as_percent_of_the_mean_size": 2.0, "mean_absolute_difference_in_changes_between_members_as_percent_of_their_mean_size": 13.2}, "PBEsol against r²SCAN": {"on_each_member's_sign": {"agree": 2, "disagree": 0}, "on_each_pair's_order": {"agree": 1, "disagree": 0}, "mean_difference": 0.19, "mean_absolute_difference_as_percent_of_the_mean_size": 3.7, "mean_absolute_difference_in_changes_between_members_as_percent_of_their_mean_size": 26.4}, "RPBE against r²SCAN": {"on_each_member's_sign": {"agree": 2, "disagree": 0}, "on_each_pair's_order": {"agree": 1, "disagree": 0}, "mean_difference": -0.395, "mean_absolute_difference_as_percent_of_the_mean_size": 7.6, "mean_absolute_difference_in_changes_between_members_as_percent_of_their_mean_size": 5.7}, "HSE06 against r²SCAN": {"on_each_member's_sign": {"agree": 2, "disagree": 0}, "on_each_pair's_order": {"agree": 1, "disagree": 0}, "mean_difference": -0.045, "mean_absolute_difference_as_percent_of_the_mean_size": 0.9, "mean_absolute_difference_in_changes_between_members_as_percent_of_their_mean_size": 1.9}}}]}